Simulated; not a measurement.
{"formula": "MgO2", "space_group": "Pa-3", "property": "elastic stiffness", "method": {"name": "r²SCAN, from the stresses under strains of about 1% with the atoms relaxed, at 0 K", "program": "dft", "known_error": "In our tests of r²SCAN on semiconductors and insulators without moments, the bulk modulus was typically 6% from the measured one (167 crystals), and the shear modulus 4%, mostly too high (57)."}, "notes": ["The constants are the independent ones, in Voigt's notation.", "The first three moduli are a polycrystal's, as Hill's means of Reuss's and Voigt's bounds, and they give the sound speeds and the Debye temperature. The hydrostatic bulk modulus is a single crystal's, in the limit of zero pressure. The minimum conductivity is Cahill's estimate of what vibrations alone would carry in the same solid fully disordered, at high temperature, and isn't the crystal's.", "An elastically stable crystal can still have unstable vibrations.", "The remaining notes are on the crystal's structure and ground state.", "The gap in r²SCAN is typically 20 to 30% too narrow, by our tests."], "structure": {"cell": {"a": 4.834}, "sites": [["Mg", "4a", 0, 0, 0], ["O", "8c", 0.4112, 0.4112, 0.4112]], "relaxed_in": "r²SCAN", "starting_structure": "a calculated one from the Materials Project"}, "values": {"bulk_modulus_GPa": 143, "shear_modulus_GPa": 93.7, "young_modulus_GPa": 231, "poisson_ratio": 0.23, "elastically_stable": true, "elastic_constants_GPa": {"C11": 268, "C12": 79.7, "C44": 93.3}, "density_g_per_cm3": 3.31, "hydrostatic_bulk_modulus_GPa": 143, "bulk_modulus_bounds_GPa": [143, 143], "shear_modulus_bounds_GPa": [93.7, 93.7], "universal_anisotropy_index": 0.0, "bulk_over_shear_modulus": 1.52, "young_moduli_along_x_y_z_GPa": [232, 232, 232], "linear_compressibilities_along_x_y_z_per_TPa": [2.34, 2.34, 2.34], "longitudinal_sound_speed_km_per_s": 8.99, "transverse_sound_speed_km_per_s": 5.32, "mean_sound_speed_km_per_s": 5.89, "debye_temperature_K": 831, "minimum_lattice_thermal_conductivity_W_per_m_K": 2.4}, "measured": ["Measured: density 3.3 g/cm³."], "ground_state": {"method": "r²SCAN", "program": "dft", "energy_above_hull_meV_per_atom": 121, "magnetic_order": "none"}, "run_times": {"this_property": ["r²SCAN relaxation in a fixed cell for the elastic constants, 2 runs (12 atoms, 250 k-points): 7 s (3 steps) and 8 s (4 steps) on 16 vCPUs (AMD EPYC)."]}}